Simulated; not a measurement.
{"formula": "Nb6MoRu", "space_group": "Pm-3", "property": "Mössbauer parameters", "of": {"nucleus": "99Ru"}, "method": {"name": "r²SCAN", "program": "dft", "known_error": "In our tests its isomer shifts missed 11 measured ones by 0.06 mm/s on average, of a range of 1.9."}, "notes": ["The parameters are for atoms at rest. Velocities are for the γ ray of 89.4 keV.", "The isomer shift is against Ru metal, from the density at the nucleus by a straight line that is fitted to the measured shifts of 11 sites. Four of those are complex ions, which we calculated in salts of our own choice."], "caution": "The crystal's structure or ground state is in some doubt; see the notes after the results.", "structure": {"cell": {"a": 5.175}, "sites": [["Nb", "6f", 0.2515, 0, 0.5], ["Mo", "1a", 0, 0, 0], ["Ru", "1b", 0.5, 0.5, 0.5]], "relaxed_in": "r²SCAN", "starting_structure": "a calculated one from the Alexandria database"}, "values": {"sites": {"Ru": {"isomer_shift_mm_per_s": 0.12, "quadrupole_coupling_mm_per_s": 0}}}, "ground_state": {"method": "r²SCAN", "program": "dft", "energy_above_hull_meV_per_atom": 76, "magnetic_order": "none"}, "notes_on_the_results": {"notes": ["By Löwdin's projections, Ru's d orbitals hold 7.22 electrons. These counts move charge from anions to cations, so they compare only between sites with like neighbours, and to about 0.03 electron.", "The remaining notes are on the crystal's structure and ground state.", "The crystal lies 76 meV per atom above another structure of this formula, one from Alexandria in space group I4/mmm."]}, "run_times": {"this_property": ["r²SCAN single point with electric field gradients (8 atoms, 2,662 k-points): 7 s on 16 vCPUs (Intel Xeon).", "r²SCAN single point with electric field gradients (8 atoms, 1,372 k-points): 11 s on 4 vCPUs (Intel Xeon).", "r²SCAN single point (8 atoms, 686 k-points): 9 s on 4 vCPUs (Intel Xeon).", "Together these used 3.2 vCPU-minutes."]}}